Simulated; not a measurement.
{"formula": "Rb2LaCeSe4", "space_group": "P2/m", "property": "relaxed structure and formation energy", "method": {"name": "r²SCAN+rVV10", "program": "dft"}, "notes": ["A learned potential took the relaxation's first steps, and DFT finished it. No distortion of lower symmetry was looked for, except any that an order of spins or orbitals brings, so the crystal may be unstable against one.", "The hull is built from a list of measured and predicted phases of these elements, in the same method. Most of those were relaxed by a learned potential and then loosely by DFT, which in a few left the potential's cell as it was.", "A label such as Rb1 counts that element's sites, in the structure's order.", "The formation energy is relative to bcc Rb, double hcp La, fcc Ce and trigonal Se.", "Our list of phases has no other structure of this formula, so none was compared.", "r²SCAN leaves the 4f electron of trivalent Ce at the Fermi level, which can make an insulator a metal. A partly filled 4f shell has several states in r²SCAN, and a calculation can end in one that is up to 0.1 eV per atom above the lowest.", "Its gap is called direct or indirect in the zone of the magnetic cell, which is twice as large as the crystal's primitive cell and folds its bands.", "r²SCAN+rVV10 can choose the wrong magnetic order, or give one to a crystal that really has none.", "The moment on Ce is the spin alone, without the orbital moment, which opposes the spin and is usually larger."], "caution": "Some of these results are doubtful; see the notes after them.", "values": {"formation_energy_eV_per_atom": -2.052, "energy_above_hull_meV_per_atom": 0, "cohesive_energy_eV_per_atom": 4.68, "band_gap_eV": 1.05, "gap_is_direct": true, "least_direct_gap_eV": 1.05, "density_g_per_cm3": 4.78, "volume_Å3_per_atom": 33.27, "magnetic_order": "antiferromagnetic", "kind_of_order_is_decided_in_this_method": false, "net_moment_μB_per_formula_unit": 0.0, "dimensions_of_bonding": 3, "is_polar": false, "nearest_neighbours_Å": {"Ce–Se": 3.0, "La–Se": 3.02, "Rb–Se": 3.45}, "neighbours": {"Rb1": "6 Se at 3.47 Å [RbSe₆ octahedron, angles 79 to 101°]", "Rb2": "6 Se at 3.45 Å [RbSe₆ octahedron, angles 79 to 101°]", "La": "6 Se (4 at 3.02 and 2 at 3.03 Å) [LaSe₆ octahedron, angles 85 to 95°]", "Ce": "6 Se at 3.00 Å [CeSe₆ octahedron, angles 85 to 95°]", "Se1": "1 Ce at 3.00 Å, 2 La at 3.02 Å and 3 Rb (2 at 3.45 and 1 at 3.47 Å)", "Se2": "2 Ce at 3.00 Å, 1 La at 3.03 Å and 3 Rb (1 at 3.45 and 2 at 3.47 Å)"}, "lowest_mixture_of_other_formulas": [{"formula": "RbCeSe2", "space_group": "R-3m", "share_of_atoms": 0.5, "formation_energy_eV_per_atom": -2.017, "structure_is_from": "the Materials Project"}, {"formula": "RbLaSe2", "space_group": "R-3m", "share_of_atoms": 0.5, "formation_energy_eV_per_atom": -2.088, "structure_is_from": "the Materials Project"}], "energy_above_that_mixture_meV_per_atom": 0}, "structure": {"cell": {"a": 7.651, "b": 4.417, "c": 8.28, "beta": 107.94}, "sites": [["Rb", "1a", 0, 0, 0], ["Rb", "1e", 0.5, 0.5, 0], ["La", "1f", 0, 0.5, 0.5], ["Ce", "1g", 0.5, 0, 0.5], ["Se", "2m", 0.2371, 0, 0.7045], ["Se", "2n", 0.2678, 0.5, 0.2966]], "relaxed_in": "r²SCAN+rVV10", "before_relaxation": {"source": "a calculated one from the Alexandria database", "space_group": "P2/m", "cell": {"a": 7.707, "b": 4.451, "c": 8.384, "beta": 107.83}, "sites": [["Rb", "1a", 0, 0, 0], ["Rb", "1e", 0.5, 0.5, 0], ["La", "1f", 0, 0.5, 0.5], ["Ce", "1g", 0.5, 0, 0.5], ["Se", "2m", 0.2364, 0, 0.701], ["Se", "2n", 0.2697, 0.5, 0.3003]]}}, "notes_on_the_results": {"notes": ["The lowest orders that were compared lie within 1 meV per magnetic atom of each other, so in this method the crystal would order only below about 10 K, if at all, unless other pairs of spins couple more strongly.", "Through its 6 Se, La shares edges with 2 La and 4 Ce. Through its 6 Se, Ce shares edges with 4 La and 2 Ce. That count leaves out Rb.", "The magnetic order is undecided, since the lowest states are too close to rank with confidence.", "The gap depends on the order: in r²SCAN+rVV10 and on the same k-points, another state, with a net moment of 1.0 μB per formula unit, has a gap that is 0.08 eV narrower.", "Beside the open 4f shell of trivalent Ce, the gap in r²SCAN+rVV10 usually opens at the 4f levels, and one of this size was typically a third of HSE06's in our tests."], "on_the_method": {"known_error": "On compounds with a large volume per atom in our tests, it missed measured formation enthalpies by 0.06 eV per atom and volumes by 1.7% on average. Its competing phases and elements may have used any of our builds. Put on one zero, their energies agreed within 0.13 meV per atom in nine of ten, but about one magnetic run in fifty ended in another state."}}, "run_times": {"relaxation_and_ground_state": ["The learned potential PET-MAD, first guess at the structure, which DFT may not use (8 atoms): 27 s on 4 vCPUs (AMD EPYC).", "r²SCAN+rVV10 single point, 5 runs (8 atoms, spin-polarised): from 52 s (36 k-points) to 74 s (80 k-points, light settings) on 4 vCPUs (Intel Xeon), summing to 5.5 min.", "r²SCAN+rVV10 single point, 11 runs (spin-polarised): from 9 s (16 atoms, 40 k-points, light settings) to 39 s (16 atoms, 80 k-points) on 16 vCPUs, summing to 3.4 min.", "r²SCAN+rVV10 relaxation (8 atoms, 72 k-points, spin-polarised, 6 steps): 93 s on 16 vCPUs (Intel Xeon).", "r²SCAN+rVV10 single point (8 atoms, 72 k-points, light settings): 21 s on 4 vCPUs (Intel Xeon).", "r²SCAN+rVV10 single point with band energies, 2 runs (16 atoms, 80 k-points, spin-polarised): 59 s (bands at 55 k-points) and 2.1 min (bands at 65 k-points) on 16 vCPUs.", "Together these used 2.6 vCPU-hours."]}}